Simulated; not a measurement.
{"formula": "PbMoF5", "space_group": "C2/c", "property": "relaxed structure and formation energy", "method": {"name": "r²SCAN+U (U = 2.7 eV on Mo)", "program": "dft", "known_error": "On oxides and halides with a U in our tests, it missed measured formation enthalpies by 0.03 eV per atom and volumes by 1% on average. Its competing phases and elements may have used any of our builds. Put on one zero, their energies agreed within 0.13 meV per atom in nine of ten, but about one magnetic run in fifty ended in another state."}, "notes": ["The values with spin–orbit coupling rest on a further run, with no atom moved and the spins started along c. All the others leave it out. In our tests on four compounds of Pb, formation energies lay 0.12 eV per atom below measured enthalpies on average without the coupling, and 0.03 below with it.", "The hull is built from a list of measured and predicted phases of these elements, in the same method. Most of those were relaxed by a learned potential and then loosely by DFT, which in a few left the potential's cell as it was.", "The energies of the metals with a U, and of O₂, F₂ and Cl₂, each have a shift that is fitted to measured formation enthalpies.", "In our tests on fluorides of Cr and Co, the method favoured the metal's higher valence by about 0.2 eV per metal atom, which bears on the energy above the hull.", "A label such as F1 counts that element's sites, in the structure's order.", "The formation energy is relative to fcc Pb, Mo's fitted energy and F₂'s fitted energy.", "Our list of phases has no other structure of this formula, so none was compared.", "The gap in r²SCAN+U may be too narrow, but a U on Mo or W can also open a gap in a crystal that is really a metal.", "r²SCAN+U can choose the wrong magnetic order, or give one to a crystal that really has none."], "structure": {"cell": {"a": 9.359, "b": 7.037, "c": 8.117, "beta": 112.21}, "sites": [["Pb", "4e", 0, 0.4696, 0.25], ["Mo", "4a", 0, 0, 0], ["F", "4e", 0, 0.0736, 0.25], ["F", "8f", 0.0238, 0.2902, 0.5498], ["F", "8f", 0.2331, 0.0354, 0.0989]], "relaxed_in": "r²SCAN+U (U = 2.7 eV on Mo)", "before_relaxation": {"source": "a calculated one from the Alexandria database", "space_group": "C2/c", "cell": {"a": 9.808, "b": 7.184, "c": 8.251, "beta": 114.61}, "sites": [["Pb", "4e", 0, 0.4694, 0.25], ["Mo", "4a", 0, 0, 0], ["F", "4e", 0, 0.0741, 0.25], ["F", "8f", 0.0017, 0.2915, 0.5378], ["F", "8f", 0.2325, 0.0017, 0.1143]]}}, "values": {"formation_energy_eV_per_atom": -2.673, "energy_above_hull_meV_per_atom": 26, "band_gap_eV": 3.8, "gap_is_direct": false, "least_direct_gap_eV": 3.85, "density_g_per_cm3": 5.34, "volume_Å3_per_atom": 17.68, "magnetic_order": "antiferromagnetic", "kind_of_order_is_decided_in_this_method": true, "net_moment_μB_per_formula_unit": 0.0, "formation_energy_with_spin_orbit_eV_per_atom": -2.617, "band_gap_with_spin_orbit_eV": 3.36, "dimensions_of_bonding": 3, "is_polar": false, "nearest_neighbours_Å": {"Mo–F": 2.04, "Pb–F": 2.38}, "neighbours": {"Pb": "7 F at 2.38 to 2.79 Å", "Mo": "6 F (2 at 2.04, 2 at 2.08 and 2 at 2.09 Å) [MoF₆ octahedron, angles 85 to 95°]", "F1": "2 Mo at 2.09 Å (151° apart) and 1 Pb at 2.79 Å", "F2": "1 Mo at 2.08 Å and 2 Pb at 2.41 and 2.67 Å", "F3": "1 Mo at 2.04 Å and 1 Pb at 2.38 Å (Mo–F–Pb 160°)"}, "shortest_distances_of_other_pairs_Å": {"Pb–Mo": 3.88}, "lowest_mixture_of_other_formulas": [{"formula": "MoF3", "space_group": "R-3c", "share_of_atoms": 0.571, "formation_energy_eV_per_atom": -2.795, "structure_is_from": "the Materials Project"}, {"formula": "PbF2", "space_group": "Fm-3m", "share_of_atoms": 0.429, "formation_energy_eV_per_atom": -2.571, "structure_is_from": "the Materials Project"}], "energy_above_that_mixture_meV_per_atom": 26}, "notes_on_the_results": {"notes": ["DFT reaches this structure both by itself and after a learned potential has taken the relaxation's first steps. No distortion of lower symmetry was looked for, except any that an order of spins or orbitals brings, so the crystal may be unstable against one.", "Through its 7 F, Pb shares edges with 2 Pb and 2 Mo, and corners with 4 Mo. Through its 6 F, Mo shares edges with 2 Pb, and corners with 4 Pb and 2 Mo (Mo–F–Mo 151°).", "Occupations of the d shells' natural orbitals, out of 1 for each spin, with U = 2.7 eV on Mo: Mo, majority 0.99, 0.98 × 2, 0.24, 0.21 and minority 0.21, 0.18, 0.10, 0.09, 0.07.", "The band gap is indirect, from the zone-boundary point k = (1, 0, −0.5) to the zone-boundary point k = (0.5, 0.5, 0). The least direct gap lies at the zone-boundary point k = (0.5, 0.5, 0). Here k is in the reciprocal axes of the conventional cell."]}, "run_times": {"relaxation_and_ground_state": ["The learned potential PET-MAD, first guess at the structure, which DFT may not use (14 atoms): 12 s on 4 vCPUs (AMD EPYC).", "r²SCAN+U single point, 9 runs (14 atoms): from 9 s (45 k-points, light settings) to 57 s (144 k-points, spin-polarised) on 4 vCPUs, summing to 3.2 min.", "r²SCAN+U single point, 8 runs (spin-polarised): from 5 s (28 atoms, 24 k-points, light settings) to 10 s (14 atoms, 144 k-points) on 16 vCPUs, summing to 67 s.", "r²SCAN+U relaxation, 3 runs (14 atoms, spin-polarised): from 21 s (30 k-points, 5 steps) to 54 s (45 k-points, 8 steps) on 4 vCPUs, summing to 2.0 min.", "r²SCAN+U single point with band energies, 2 runs (14 atoms, spin-polarised): 12 s (30 k-points, bands at 13 k-points) and 2.0 min (144 k-points, bands at 180 k-points) on 4 vCPUs.", "r²SCAN+U single point with band energies, 2 runs (14 atoms, 144 k-points, spin-polarised): 12 s (bands at 30 k-points) and 13 s (bands at 68 k-points) on 16 vCPUs (AMD EPYC).", "r²SCAN+U+SOC single point with band energies (14 atoms, 30 k-points, bands at 13 k-points): 35 s on 4 vCPUs (AMD EPYC).", "r²SCAN+U+SOC single point with band energies (14 atoms, 30 k-points, with a search for the band edges over many further k-points): 13 s on 16 vCPUs (AMD EPYC).", "Together these used 61 vCPU-minutes."]}}